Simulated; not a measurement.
{"formula": "Mo3S4", "space_group": "R-3", "property": "dilute substitutional solute", "of": {"solute": "Mn"}, "method": {"name": "r²SCAN supercell, relaxed in a fixed cell and corrected for its strain", "program": "dft", "known_error": "In pure non-magnetic metals, plain r²SCAN missed 22 measured heats of solution by 0.13 eV on average and up to 0.5, 32 changes of volume by 0.6 Å³ and up to 3.8, with transition metals' the worst, and 18 bindings with a vacancy by 0.07 eV and up to 0.2, and all three heats at saturation were 0.3 to 0.7 eV too high; no compound was checked."}, "notes": ["One atom of Mn took the place of one of Mo or S in a supercell of 56 atoms that repeats every 11.0 Å, and the atoms were relaxed in the fixed cell. Each of three unlike sites was calculated.", "An element's sites are numbered in the order in which the structure lists them."], "values": {"replaces": "Mo", "heat_of_solution_from_its_element_eV": 0.17, "chemical_potential_of_the_replaced_atom_for_that_heat_from_its_element_eV": 0.0, "heat_of_solution_at_saturation_eV": 0.95, "change_of_volume_Å3_per_solute_atom": 2.0, "solute_moment_μB": 2.9}, "structure": {"cell": {"a": 9.243, "c": 10.955}, "sites": [["Mo", "18f", 0.0137, 0.1743, 0.3896], ["S", "6c", 0, 0, 0.2206], ["S", "18f", 0.019, 0.3785, 0.2476]], "relaxed_in": "r²SCAN", "starting_structure": "a measured one from the Crystallography Open Database"}, "ground_state": {"method": "r²SCAN", "program": "dft", "energy_above_hull_meV_per_atom": 51, "magnetic_order": "none"}, "notes_on_the_results": {"notes": ["Its heat of solution on Mo is 0.17 eV, counted from antiferromagnetic δ-Mn (space group Im-3m, lower in r²SCAN than its usual form). By these energies the host lies above a mixture of other phases, and so can't grow in equilibrium. The conditions that those would set stand in for its growth, with a chemical potential, counted from the element at 0 K, of 0.00 eV for Mo. The heat would be 0.66 eV on S2 and 0.67 eV on S1. At saturation the heat on Mo is 0.95 eV, with chemical potentials, counted from the elements at 0 K, of −0.77 eV for Mn and 0.00 eV for Mo, in equilibrium with elemental Mo, solid MoS₂ from the Materials Project and solid MnS from the Materials Project. The higher the heat at saturation, the less dissolves. The host lies 51 meV per atom above its competing phases of other formulas, and is taken as level with them for the chemical potentials, which is a convention: setting them by the host and some of those phases could move a heat by many times that much.", "With the Mn on Mo, relaxing moves the nearest atoms: 5 S by between 0.17 Å inwards and 0.06 Å outwards; 4 Mo by 0.03 Å inwards on average. The Mn ends 0.17 Å off the site, and as nearest neighbours has 5 S at 2.29 to 2.38 Å and 4 Mo at 2.77 to 2.97 Å. By the cell's stress and the host's bulk modulus, each atom of Mn would swell the crystal by 2.0 Å³, or 10% of a mean atom's volume. The Mn has a moment of 2.85 μB. A real solute's may fluctuate or be screened, which this calculation can't show, and its size and heat depend on it. The cell has a net moment of 2.59 μB, along the solute's. The host's largest moments, up to 0.17 μB, are on 2 Mo at 2.7 Å from the solute's site.", "On S2 the Mn would change the volume by −0.4 Å³, ends 2.26 Å off the site, has a moment of 4.32 μB, and has 4 S at 2.53 to 2.68 Å. On S1 it would change the volume by +3.0 Å³, ends 2.08 Å off the site, has a moment of 4.13 μB, and has 4 S at 2.44 to 2.59 Å.", "No site between the atoms was calculated. Each cell was relaxed again after the Mn had been pushed 0.3 Å off its place, so that no symmetry could hold it. That lowered the cell's energy by 0.32 eV for the lone Mn on S1, and the results above are for that form. A lower form may still have been missed. Zero-point motion and the entropy of vibrations are left out."]}, "run_times": {"this_property": ["Choice of a supercell: 3 s on 16 vCPUs (AMD EPYC).", "r²SCAN single point, 11 runs: from 13 s (14 atoms, 640 k-points) to 18 min (56 atoms, 160 k-points, spin-polarised) on 16 vCPUs (AMD EPYC), summing to 57 min.", "r²SCAN relaxation in a fixed cell, 13 runs (56 atoms, 3×3×3 k-mesh): from 55 s (8 steps) to 8.1 min (spin-polarised, 15 steps) on 16 vCPUs (AMD EPYC), summing to 41 min.", "Together these used 26 vCPU-hours.", "Its runs, timed or not, include those on the perfect crystal, but not any shared ones behind its elements' energies and its competing phases."]}}